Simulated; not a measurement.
{"material": "amorphous SiO₂/largely crystalline HfO₂ with an oxide layer of 50% Ge and 50% La, at 3.6×10¹⁴ cations/cm²", "family": "thinner and thicker dipole layers between amorphous silica and largely crystalline hafnia", "design": {"dopant": "La", "codopant": "Ge", "share": 50, "cations": 4}, "added_cations_1e14_per_cm2": {"Ge": 1.81, "La": 1.81}, "method": "Learned potentials made this structure. NEP89 quenched the two films, and PET-MAD relaxed them, and then, with every mass set to 25 u, melted the middle of the stack at 5000 K, held it at 3200 K for 4.5 ps, cooled it to 1400 K in 9 ps and then to 100 K, and relaxed it. r²SCAN at 500 eV (PAW, Γ point, dipole correction) then relaxed it for up to 12 steps, towards 0.12 eV/Å. Atoms tagged 0 stayed where the potentials put them, and those tagged 2 moved as one body. The undoped stacks' and crystalline oxides' values were calculated beforehand in the DFT code, with the same PAW files. A threshold shift is the vacuum step of a blank, which is the same stack with a layer of HfO₂, less this stack's. The blank's layer has as many cations as this one. What HSE06 adds to the blank is taken from a blank with eight. No cell was tested for whether bonds still join the silica to the hafnia.", "check_against_measurements": "At this dose the method failed its check. With La, Al and Y, mean shifts from the blank were 0.165 V off, where predicting no shift gives 0.166, though the three came out in the measured order. From the stack with no layer, which wasn't the check's zero, they were 0.05 V off. The measured values were interpolated or scaled from other doses, and the other elements and quantities are unchecked at this one. No measured shift was compared for Ge. Measured with La alone, in other stacks: −55 mV for each 10¹⁴/cm² (Suarez-Segovia et al., IEEE Electron Device Letters), and −0.35 V from a cap of unknown dose (Sato et al., VLSI Symposium 2008).", "limits": "There is no silicon channel, gate metal or fixed charge, and the layer was put at the interface by hand. The potentials have no explicit long-range electrostatics. PET-MAD's energies favour large dipoles more than r²SCAN's do, so it probably exaggerates differences between layers. The slab's free faces can set its gap. The melt's height is fixed by an assumed volume for each oxide, which the added thickness mostly repeats.", "note": "This is one small glass. Its step scatters from glass to glass by 0.6 to 1.2 V, depending on the layer, so only the mean of many is a prediction. A state's shares are as the DFT code divides it among the atoms, and another division would give other shares.", "zero_of_the_shifts": "The blank only adds HfO₂ to HfO₂, which should shift nothing, yet its vacuum step lies 0.21 ± 0.05 V from that of the stack with no layer, for an unknown cause. So the zero of these shifts is unsure by about that much, and those from the blank were mostly more negative than the measured ones.", "threshold_shift_of_all_cells_V": {"mean": -0.225, "standard_error": 0.069, "cells": 127, "mean_from_the_stack_with_no_layer": -0.007}, "r2SCAN": {"vacuum_step_hafnia_less_silica_eV": -2.351, "slab_gap_eV": 1.243, "highest_filled_state_shares": {"Si": 0.07, "O": 0.93, "Hf": 0.0, "Ge": 0.0, "La": 0.0}, "lowest_empty_state_shares": {"Si": 0.0, "O": 0.39, "Hf": 0.6, "Ge": 0.0, "La": 0.0}, "threshold_shift_V": 0.182, "largest_force_left_eV_per_angstrom": 0.094, "dopants": {"Ge": {"effective_coordination_number": 4.31, "oxygen_bond_angstrom": 1.792, "share_of_its_oxygens_on_Si": 0.0, "share_of_its_oxygens_on_Hf": 0.89}, "La": {"effective_coordination_number": 4.6, "oxygen_bond_angstrom": 2.398, "share_of_its_oxygens_on_Si": 0.7, "share_of_its_oxygens_on_Hf": 0.5}}, "Si_O_Si_bridges": 42, "oxygens_on_one_Si": 12, "O_O_bonds": 0}, "structure_from_the_learned_potentials": {"cell_angstrom": [10.5, 10.5, 28.0], "elements": "Si Si O O Si O Si O Si Si O O O O O O Si O O Si O O Si O O O O O Si O O O O Si O O Si Si O O Si O Si Si O O Si Si O O O O O O Si O O O O O O O Si O O Si O Si Si O O Si O O O O O O Hf O Hf O O O Hf O O O O O O O Hf O O Hf O O O Hf O Hf Hf Hf Hf O Hf O Hf Hf O Hf O O O O O Hf O O Hf Hf O O Hf Hf O O O O O O O O O Hf Hf O O O Hf O Hf Hf Ge O O O O O La La O O Ge", "tags": "01010000111000011101111001001111111001100001110001010110001110011110111022211112211121111122122211112122122121122121211221212111121112221121111211111111111", "positions_angstrom": [[4.026, 0.804, 6.082], [7.96, 2.737, 12.489], [7.85, 9.579, 5.236], [7.978, 5.944, 9.963], [6.425, 9.243, 5.994], [7.815, 1.216, 8.45], [9.622, 6.257, 5.911], [5.628, 2.714, 8.729], [4.922, 7.613, 10.942], [2.883, 2.279, 10.83], [1.872, 6.217, 12.036], [0.784, 2.546, 5.391], [5.471, 4.987, 5.442], [0.204, 5.222, 5.211], [9.85, 6.064, 7.53], [6.009, 7.636, 9.746], [7.223, 2.703, 8.241], [1.879, 9.79, 9.307], [6.724, 6.075, 7.503], [6.61, 6.235, 9.114], [10.229, 4.629, 9.714], [3.775, 3.53, 10.338], [8.721, 4.516, 10.284], [9.876, 7.841, 5.564], [8.093, 5.905, 5.402], [4.823, 9.141, 11.67], [2.8, 4.302, 5.33], [1.184, 4.244, 7.404], [9.189, 8.911, 13.75], [6.416, 3.168, 12.549], [1.746, 5.971, 9.135], [2.154, 1.795, 9.48], [8.797, 4.009, 11.852], [4.698, 3.958, 9.024], [5.479, 5.208, 9.67], [3.598, 0.368, 7.615], [8.024, 10.09, 8.359], [1.939, 6.776, 10.498], [5.357, 6.72, 12.237], [4.524, 2.376, 5.926], [1.084, 0.961, 5.694], [5.212, 10.276, 5.61], [9.383, 9.387, 5.806], [8.765, 10.379, 11.213], [7.897, 3.391, 9.561], [3.635, 1.028, 11.63], [1.238, 4.073, 5.792], [2.177, 0.593, 8.404], [4.113, 4.438, 7.583], [5.967, 0.157, 13.857], [6.049, 7.687, 5.595], [0.68, 7.846, 10.478], [2.629, 0.649, 5.214], [8.182, 9.658, 9.901], [3.577, 10.039, 12.266], [6.734, 9.429, 7.596], [9.28, 9.691, 7.411], [1.032, 0.646, 7.282], [7.498, 3.397, 6.872], [1.853, 2.83, 11.95], [8.387, 9.306, 12.388], [10.432, 10.447, 5.113], [4.257, 4.004, 6.025], [8.297, 1.351, 11.652], [8.441, 2.364, 14.051], [1.075, 9.394, 10.624], [10.395, 10.4, 11.05], [0.467, 5.274, 8.424], [1.805, 2.67, 13.558], [5.763, 2.908, 15.309], [2.176, 9.305, 11.849], [6.55, 6.152, 5.909], [5.572, 9.912, 22.075], [8.038, 8.492, 20.733], [3.023, 10.035, 22.189], [6.905, 9.799, 18.447], [4.239, 6.846, 17.784], [0.264, 1.251, 20.136], [2.454, 10.44, 15.56], [0.046, 10.063, 22.232], [9.874, 1.489, 21.879], [3.514, 6.894, 14.496], [0.276, 8.317, 20.064], [9.71, 4.973, 17.111], [9.641, 4.826, 21.746], [1.583, 1.036, 13.974], [1.954, 1.764, 16.588], [8.852, 10.145, 14.774], [5.438, 8.435, 19.976], [0.276, 5.122, 19.97], [3.134, 6.693, 22.116], [8.062, 4.641, 20.562], [5.396, 4.878, 18.085], [0.638, 3.152, 22.025], [8.507, 6.518, 22.206], [6.794, 10.097, 20.506], [7.18, 1.072, 16.339], [3.46, 9.63, 13.872], [5.454, 5.136, 20.092], [1.821, 7.454, 13.563], [5.602, 1.436, 20.27], [5.789, 8.094, 18.022], [4.277, 8.375, 21.627], [1.967, 3.148, 20.5], [9.382, 6.283, 15.58], [2.79, 8.402, 20.213], [1.679, 10.098, 20.582], [9.56, 2.146, 16.59], [4.329, 1.189, 21.88], [0.448, 1.266, 17.945], [0.83, 6.411, 14.959], [9.699, 8.168, 21.784], [0.447, 6.578, 22.088], [6.894, 6.609, 18.546], [2.868, 4.94, 20.272], [9.578, 10.17, 18.185], [5.855, 1.879, 22.887], [2.868, 6.402, 16.372], [0.265, 8.74, 13.599], [8.725, 3.098, 22.588], [7.003, 6.467, 20.689], [10.124, 1.42, 14.821], [8.113, 1.008, 21.158], [0.972, 3.159, 18.643], [4.397, 5.076, 21.781], [7.79, 3.269, 16.101], [4.46, 4.981, 16.103], [7.872, 5.02, 15.159], [1.331, 6.639, 18.149], [3.554, 3.153, 21.95], [1.676, 10.187, 18.498], [9.39, 7.965, 16.76], [2.021, 4.598, 16.817], [5.626, 6.905, 22.063], [2.807, 1.284, 20.358], [1.761, 6.602, 20.518], [8.138, 9.819, 16.827], [0.482, 10.387, 16.157], [6.086, 4.431, 22.567], [6.989, 3.836, 17.74], [0.574, 8.637, 17.747], [2.219, 8.506, 16.35], [3.512, 3.072, 16.4], [6.915, 2.946, 21.648], [5.799, 1.135, 15.235], [4.218, 0.922, 16.042], [3.444, 7.357, 10.358], [4.183, 3.327, 18.201], [6.528, 8.599, 16.192], [8.425, 7.562, 14.218], [5.1, 4.598, 13.531], [5.979, 8.394, 13.887], [3.17, 3.246, 14.22], [0.436, 3.187, 14.2], [0.659, 4.846, 18.067]]}, "structure_after_r2SCAN": {"cell_angstrom": [10.5, 10.5, 28.0], "elements": "Si Si O O Si O Si O Si Si O O O O O O Si O O Si O O Si O O O O O Si O O O O Si O O Si Si O O Si O Si Si O O Si Si O O O O O O Si O O O O O O O Si O O Si O Si Si O O Si O O O O O O Hf O Hf O O O Hf O O O O O O O Hf O O Hf O O O Hf O Hf Hf Hf Hf O Hf O Hf Hf O Hf O O O O O Hf O O Hf Hf O O Hf Hf O O O O O O O O O Hf Hf O O O Hf O Hf Hf Ge O O O O O La La O O Ge", "tags": "01010000111000011101111001001111111001100001110001010110001110011110111022211112211121111122122211112122122121122121211221212111121112221121111211111111111", "positions_angstrom": [[4.026, 0.804, 6.082], [7.945, 2.846, 12.349], [7.85, 9.579, 5.236], [8.017, 6.041, 9.918], [6.425, 9.243, 5.994], [7.815, 1.216, 8.45], [9.622, 6.257, 5.911], [5.628, 2.714, 8.729], [4.976, 7.833, 10.876], [2.856, 2.422, 10.707], [2.129, 6.036, 11.929], [0.784, 2.546, 5.391], [5.471, 4.987, 5.442], [0.204, 5.222, 5.211], [9.85, 6.064, 7.53], [6.036, 7.726, 9.669], [7.218, 2.696, 8.135], [1.894, 9.806, 9.352], [6.724, 6.075, 7.503], [6.635, 6.302, 9.093], [10.275, 4.657, 9.732], [3.777, 3.682, 10.298], [8.723, 4.585, 10.184], [9.876, 7.841, 5.564], [8.093, 5.905, 5.402], [4.864, 9.366, 11.564], [2.8, 4.302, 5.33], [1.184, 4.244, 7.404], [9.2, 9.209, 13.727], [6.38, 3.194, 12.294], [1.71, 6.113, 9.07], [2.154, 1.873, 9.383], [8.747, 4.138, 11.753], [4.765, 4.002, 8.99], [5.532, 5.25, 9.69], [3.598, 0.368, 7.615], [8.024, 10.09, 8.359], [2.074, 6.759, 10.47], [5.429, 6.97, 12.179], [4.524, 2.376, 5.926], [1.084, 0.961, 5.694], [5.212, 10.276, 5.61], [9.383, 9.387, 5.806], [8.786, 10.486, 11.15], [7.928, 3.493, 9.395], [3.684, 1.246, 11.496], [1.238, 4.073, 5.792], [2.177, 0.593, 8.404], [4.113, 4.438, 7.583], [6.172, 0.493, 13.757], [6.049, 7.687, 5.595], [0.864, 7.868, 10.825], [2.629, 0.649, 5.214], [8.205, 9.668, 9.899], [3.673, 10.308, 12.22], [6.734, 9.429, 7.596], [9.28, 9.691, 7.411], [1.032, 0.646, 7.282], [7.396, 3.311, 6.743], [1.798, 2.996, 11.773], [8.346, 9.506, 12.375], [10.432, 10.447, 5.113], [4.257, 4.004, 6.025], [8.38, 1.487, 11.532], [8.416, 2.608, 13.92], [1.154, 9.469, 10.722], [10.42, 10.441, 11.026], [0.467, 5.274, 8.424], [1.78, 2.972, 13.386], [5.78, 3.326, 15.063], [2.266, 9.521, 11.931], [6.55, 6.152, 5.909], [5.72, 10.452, 21.941], [8.186, 9.033, 20.598], [3.171, 10.576, 22.054], [7.003, 10.304, 18.337], [4.345, 7.328, 17.596], [0.408, 1.797, 20.015], [2.556, 10.884, 15.444], [0.194, 10.604, 22.097], [10.022, 2.029, 21.744], [3.331, 7.438, 14.253], [0.419, 8.841, 19.939], [9.788, 5.508, 17.178], [9.789, 5.367, 21.611], [1.583, 1.362, 13.852], [2.034, 2.254, 16.416], [8.965, 10.506, 14.684], [5.575, 8.964, 19.866], [0.445, 5.628, 19.875], [3.282, 7.233, 21.982], [8.21, 5.181, 20.427], [5.44, 5.402, 17.92], [0.786, 3.692, 21.89], [8.655, 7.059, 22.072], [6.942, 10.637, 20.371], [7.217, 1.497, 16.206], [3.704, 10.196, 13.834], [5.602, 5.643, 19.947], [1.644, 7.495, 13.265], [5.75, 1.977, 20.135], [5.847, 8.613, 17.915], [4.425, 8.915, 21.492], [2.115, 3.688, 20.365], [9.426, 6.666, 15.593], [2.938, 8.942, 20.078], [1.827, 10.639, 20.448], [9.598, 2.611, 16.459], [4.477, 1.729, 21.745], [0.548, 1.79, 17.807], [0.797, 6.673, 14.848], [9.847, 8.708, 21.649], [0.595, 7.119, 21.953], [7.0, 7.16, 18.411], [3.016, 5.48, 20.137], [9.67, 10.707, 18.091], [6.003, 2.419, 22.752], [2.924, 6.9, 16.188], [0.25, 8.946, 13.494], [8.873, 3.639, 22.453], [7.151, 7.007, 20.554], [10.149, 1.798, 14.722], [8.261, 1.549, 21.023], [1.117, 3.669, 18.522], [4.545, 5.616, 21.646], [7.789, 3.641, 15.919], [4.488, 5.482, 15.885], [8.11, 5.331, 14.992], [1.477, 7.142, 18.043], [3.701, 3.693, 21.815], [1.784, 10.729, 18.384], [9.494, 8.455, 16.714], [2.099, 5.099, 16.673], [5.774, 7.445, 21.928], [2.955, 1.824, 20.223], [1.908, 7.143, 20.383], [8.238, 10.275, 16.745], [0.571, 10.847, 16.073], [6.233, 4.972, 22.432], [7.025, 4.387, 17.506], [0.675, 9.158, 17.645], [2.326, 8.994, 16.306], [3.606, 3.564, 16.195], [7.062, 3.486, 21.513], [5.86, 1.53, 15.064], [4.306, 1.377, 15.929], [3.504, 7.493, 10.305], [4.26, 3.839, 18.01], [6.585, 9.088, 16.103], [8.388, 7.934, 14.291], [4.973, 4.717, 12.879], [6.018, 8.733, 13.838], [3.145, 3.581, 14.014], [0.422, 3.532, 13.998], [0.806, 5.361, 17.976]]}, "run_times": ["melt and quench of 2 cells with the learned potential PET-MAD, 64 runs (155 atoms): 2,180 to 5,433 s each on 4 vCPUs (AMD EPYC, Intel Xeon).", "r²SCAN relaxation, 128 runs (155 atoms): 104 to 811 s each on 16 vCPUs (AMD EPYC, Intel Xeon).", "HSE06 single point, 4 runs (155 atoms): 494 to 588 s each on 16 vCPUs (AMD EPYC)."]}